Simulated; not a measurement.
{"formula": "CuCrP2S6", "space_group": "P2_1/c", "property": "lattice thermal conductivity", "of": {"temperature_K": 300}, "method": {"name": "the phonons' Boltzmann equation with three-phonon, four-phonon and isotope scattering but none by spins, and wave-like tunnelling between branches, on forces from r²SCAN+rVV10", "program": "The DFT code, phono3py 4.13 and FourPhonon 1.3, with our own scripts for the force constants", "known_error": "Our test against measurement left out runs that failed such a check."}, "notes": ["The forces are those of the antiferromagnetic state that was calculated, at 0 K. Heat that the spins carry is left out, and so is their scattering of phonons. That scattering would lower the lattice's part, above all where the spins are disordered. In our test at 300 K, MnF₂, MnO and MnTe, and NiO and Fe₂O₃ with a U, came out at 0.7 to 1.4 times their measured conductivities, but Cr₂O₃ at 3.4 times.", "Wavevectors q are in the reciprocal axes of the conventional cell.", "The remaining notes are on the crystal's structure and ground state.", "A measured crystal that otherwise matches it is reported with a distortion to a lower symmetry, which the calculated one lacks.", "Without a U, the gap in r²SCAN+rVV10 of a compound with moments on an open d shell can be several times too narrow.", "r²SCAN+rVV10 can choose the wrong magnetic order, or give one to a crystal that really has none."], "caution": "Some of these results are doubtful; see the notes after them.", "values": {"conductivity_W_per_m_K": null}, "structure": {"cell": {"a": 5.936, "b": 10.295, "c": 13.448, "beta": 106.64}, "sites": [["Cu", "4e", 0.1789, 0.2482, 0.1393], ["Cr", "4e", 0.2514, 0.5851, 0.7492], ["P", "4e", 0.2057, 0.5858, 0.1677], ["P", "4e", 0.3115, 0.5786, 0.3359], ["S", "4e", 0.0034, 0.5604, 0.3777], ["S", "4e", 0.0225, 0.5711, 0.8745], ["S", "4e", 0.0228, 0.7477, 0.6298], ["S", "4e", 0.4667, 0.7418, 0.8802], ["S", "4e", 0.4856, 0.5807, 0.6267], ["S", "4e", 0.4903, 0.0719, 0.3695]], "relaxed_in": "r²SCAN+rVV10", "starting_structure": "a measured one from the Crystallography Open Database"}, "ground_state": {"method": "r²SCAN+rVV10", "program": "dft", "energy_above_hull_meV_per_atom": 0, "magnetic_order": "antiferromagnetic", "kind_of_order_is_decided_in_this_method": false}, "notes_on_the_results": {"notes": ["The conductivity isn't settled, since the mesh of phonons is too coarse for it.", "The solution itself came to 5.07 W/(m K), as a mean over directions. That and the figures below may be far off, and count as no values. The force constants were fitted to the forces in 70 randomly displaced supercells, with Born charges found by perturbation theory with PBEsol+U, on the crystal as relaxed in that, with a U of 2.8 eV on Cr.", "By direction, the solution came to 7.19 W/(m K) along a, 7.02 along b and 1.48 along c, and its principal values are 1.01, 7.02 and 7.19. The lowest lies 1° from the normal to a and b. These values by direction aren't settled, since the mesh of phonons is too coarse for them.", "The heat capacity is 1.78 MJ/(m³ K). In displacements as large as classical thermal motion's, the cubic forces are 16% of the harmonic ones. The strongest bonds set that figure, which says little of a loosely held atom. Over all the modes, most of which carry little heat, the phonons' widths are on average 1.4% of their frequencies. Four-phonon collisions make 15% of the scattering of those that carry the heat.", "Half of the heat is carried by phonons below 50 cm⁻¹, and nine tenths below 104, in a spectrum that reaches 616 and whose widest gap runs from 438 to 511. Half is carried by free paths of over 77 nm, in modes that hold 0.54% of the heat capacity. Half is carried by phonons that are faster than 3.1 km/s, and half by those that live longer than 23 ps. These medians follow whichever modes still carry the heat, so more scattering can raise them.", "By frequency, 32% of the heat is carried below 40 cm⁻¹, and from there, in steps of 20 cm⁻¹, the shares are 31, 19, 7, 4, 2 and 2%, with 4% above 160. By branch, counted from the lowest at each wavevector, the first 6 carry 10, 21, 4, 6, 12 and 4%, and the other 114 together 43%.", "These are the 8 modes with the largest shares of the heat on this mesh of 105 wavevectors, each with its number of equivalent wavevectors, its frequency, speed and lifetime, and their joint share: branch 5 at q = (0, 1/5, 1/3), ×4, 44 cm⁻¹, 5.1 km/s, 32 ps, 5.5%; branch 2 at q = (0, 1/5, 0), ×2, 24 cm⁻¹, 3.7 km/s, 120 ps, 4.8%; branch 4 at q = (0, 1/5, 0), ×2, 41 cm⁻¹, 5.9 km/s, 44 ps, 4.5%; branch 8 at q = (1/7, 1/5, 0), ×4, 63 cm⁻¹, 5.1 km/s, 24 ps, 4.0%; branch 2 at q = (1/7, 0, 0), ×2, 30 cm⁻¹, 3.6 km/s, 72 ps, 3.7%; branch 7 at q = (1/7, 0, 0), ×2, 52 cm⁻¹, 6.0 km/s, 24 ps, 3.4%; branch 2 at q = (0, 1/5, 1/3), ×4, 28 cm⁻¹, 3.1 km/s, 45 ps, 2.9%; branch 2 at q = (1/7, 1/5, 0), ×4, 39 cm⁻¹, 3.6 km/s, 35 ps, 2.9%. The modes nearest Γ also stand for the longer waves that the mesh misses, so their shares, and those of the lowest frequencies, depend on the mesh. The four-phonon rates are sampled at random, so the lifetime and share of a mode that is scattered mostly that way can be far off.", "It would be 25% higher without four-phonon scattering, 1% higher with one isotope of each element, and 1% lower by relaxation times, which treat every collision as resisting the flow. Tunnelling between modes gives 3% of it, or 0.16 W/(m K), which is left out of the shares of the heat above. Our own correction for the longest sound waves, which phono3py's mesh samples poorly, gives 18% of the conductivity. In grains of 100 nm, whose walls scatter every phonon, it is 2.82 W/(m K), or 56% as much. That includes 0.17 W/(m K) of tunnelling, which was calculated again with the walls' scattering added to the modes' widths. Of the heat in those grains, tunnelling aside, half is carried below 62 cm⁻¹ and nine tenths below 138, and the lowest three branches carry 24%. Tunnelling isn't calculated again for the mean values without four-phonon scattering and with one isotope of each element, but is held at 0.16 W/(m K).", "By the fitted force constants, the lowest optical mode at Γ is 29 cm⁻¹, moving the atoms mostly along a, with 50% of its kinetic energy on S, 19% on Cu, 16% on P and 14% on Cr; and the lowest mode of the waves that double the cell, at q = (0, 0, 1/2), is 19 cm⁻¹, with 51% of its kinetic energy on S, 18% on Cu, 16% on P and 14% on Cr. Under 40 cm⁻¹ the fit can be off by tens of cm⁻¹, and can hide a weak instability. A mode can be low because its atoms are heavy, so these shares needn't show which atom is held most loosely.", "A separate calculation of its harmonic spectrum, by frozen waves, found no imaginary mode at its own wavevectors.", "The remaining notes are on the crystal's structure and ground state.", "The crystal's relaxation began in space group Pc with 40 atoms in the primitive cell, and ended within 0.03 Å of the higher symmetry of space group P2_1/c.", "The magnetic order is undecided, since the lowest states are too close to rank with confidence.", "The gap depends on the order: in r²SCAN+rVV10 and on the same k-points, another state, with a net moment of 3.0 μB per formula unit, has a gap that is 0.08 eV narrower."]}, "run_times": {"this_property": ["Drawing of randomly displaced supercells: 4 s on 4 vCPUs (Intel Xeon).", "r²SCAN+rVV10 single point, 74 runs (spin-polarised): from 21 s (120 atoms, 3 k-points) to 5.8 min (200 atoms, 2×2×2 k-mesh) on 16 vCPUs, summing to 2.2 h.", "PBEsol+U single point (40 atoms, 16 k-points, spin-polarised): 14 s on 16 vCPUs (AMD EPYC).", "PBEsol+U relaxation (40 atoms, 16 k-points, spin-polarised, 9 steps): 7 s on one H100 GPU.", "PBEsol+U relaxation (40 atoms, 48 k-points, spin-polarised, 2 steps): 71 s on 16 vCPUs (AMD EPYC).", "PBEsol+U single point with band energies, 2 runs (40 atoms, 48 k-points, spin-polarised): 6 s (bands at 32 k-points) and 6 s (bands at 62 k-points) on one H100 GPU.", "PBEsol+U single point with band energies (40 atoms, 48 k-points, bands at 20 k-points, spin-polarised): 2.4 min on 4 vCPUs (Intel Xeon 6975P-C).", "PBEsol+U DFPT permittivity and Born charges with their ground state (40 atoms, 36 k-points, further k-points of its own for the field's response, spin-polarised): 11 min on 16 vCPUs (Intel Xeon).", "phono3py and FourPhonon, phonon Boltzmann transport with three-phonon scattering and randomly sampled four-phonon processes, after a fit of force constants to given forces (40 atoms, 105 three-phonon q-points): 14 min on 16 vCPUs (AMD EPYC).", "Together these used 42 vCPU-hours and 19 s of an H100."]}}